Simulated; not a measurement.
{"formula": "MgZnO2", "space_group": "P3m1", "property": "Pockels effect", "method": {"name": "r²SCAN perturbation theory for χ⁽²⁾, the Raman tensors, the Born charges and the vibrations at Γ, in a clamped cell at 0 K and at low optical frequency", "program": "The DFT code, with our own scripts for combining those by Veithen, Gonze and Ghosez's formula", "known_error": "In our tests on ten bulk crystals with gaps over 1.5 eV in r²SCAN, a main entry was typically 16% from the measured one and 0.6 to 1.3 times it, but three or four times off against films of AlN and GaN, and other entries were rougher."}, "notes": ["r is in Voigt's notation, with x along a and z along c. Symmetry gives the entries that aren't listed, and all change sign in the inverted crystal.", "Each largest value is over all polarisations of the light and directions of the field. The field's sense, which isn't given, is the one that makes r positive, and its parts' signs follow that.", "A field E changes the refractive index n by −n³rE/2.", "r²SCAN can make the gap of an oxide of Zn far too narrow and the electrons' response too large, as in our tests it made ZnO's d₃₃ three times what Zu et al. (arXiv:2304.14532) measured.", "The remaining notes are on the crystal's structure and ground state.", "The gap of an oxide of Zn, Cd, In or tetravalent Sn in r²SCAN is often half the real one."], "values": {"largest_r_pm_per_V": 4.16, "largest_n3r_pm_per_V": 26.2, "largest_n3r_over_the_permittivity_along_the_field_pm_per_V": 3.48, "of_the_largest_r": {"light_polarised": "along c", "field": "along c", "electrons_part_pm_per_V": 2.37, "ions_part_pm_per_V": 1.79, "clamped_permittivity_along_the_field": 7.55, "vibrations_that_give_most": [{"frequency_cm-1": 451, "part_pm_per_V": 0.97, "kinetic_energy": "53% on Mg and 47% on O"}, {"frequency_cm-1": 323, "part_pm_per_V": 0.81, "kinetic_energy": "46% on Zn, 29% on O and 26% on Mg"}]}, "r_pm_per_V": {"r33": -4.16, "r51": 1.38, "r13": 1.18, "r22": -0.34}, "electrons_parts_pm_per_V": {"r33": -2.37, "r51": 0.85, "r13": 0.84, "r22": -0.55}, "ions_parts_pm_per_V": {"r33": -1.79, "r51": 0.53, "r13": 0.33, "r22": 0.22}, "refractive_indices_for_light_polarised": {"across c": 1.856, "along c": 1.848}}, "structure": {"cell": {"a": 3.261, "c": 5.128}, "sites": [["Mg", "1a", 0, 0, 0], ["Zn", "1b", "1/3", "2/3", 0.4939], ["O", "1a", 0, 0, 0.6131], ["O", "1b", "1/3", "2/3", 0.1078]], "relaxed_in": "r²SCAN", "starting_structure": "a calculated one from the Materials Project"}, "ground_state": {"method": "r²SCAN", "program": "dft", "energy_above_hull_meV_per_atom": 53, "magnetic_order": "none"}, "notes_on_the_results": {"notes": ["The electrons' response keeps r²SCAN's own gap, which is about 2.3 eV on its k-mesh, though a mesh can miss the band edges. The cell is clamped, as above its acoustic resonances, so the part that a piezoelectric strain adds is left out.", "The product n³r is largest for about the same light and field as r.", "The ratio of n³r to the clamped permittivity along the field is largest for about the same light and field as r."]}, "run_times": {"this_property": ["r²SCAN DFPT Raman tensors and χ⁽²⁾ with their ground state (4 atoms, 245 k-points, 486-point k-mesh for the density and further k-points of its own for the field's response): 32 s on 16 vCPUs (AMD EPYC).", "r²SCAN DFPT Γ-point phonons, permittivity and Born charges with their ground state (4 atoms, 384 k-points, further k-points of its own for the field's response): 30 s on 4 vCPUs (Intel Xeon Platinum 8488C).", "Together these used 11 vCPU-minutes."]}}